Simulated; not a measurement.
{"formula": "Na4Sc3AlS8", "space_group": "R-3m", "property": "orbital make-up of the electronic states", "method": {"name": "r²SCAN, with Löwdin's projections of the states", "program": "our DFT code", "known_error": "In our tests on 61 crystals, our DFT code and VASP agreed within 0.05 eV on a centre and 1 point on a share nine times in ten, but another choice of orbitals often changes a share by 10 to 60% of itself, and typically moves a centre by 0.1 eV, or by 0.3 for an early metal's d and 0.7 for a metal's p."}, "notes": ["Our DFT code projects the states on free atoms' orbitals, made orthogonal by Löwdin's method, and our own script averages over energy, so counts and shares are approximate.", "A shell's centre is the mean energy of the middle 80% of its filled states, over all its element's atoms, and its marks are the means around their 10% and 90% points. Its count includes its share of the bonds, so a formally empty shell has one too.", "Energies are from the valence-band top, and states are counted down to −17 eV. A shell may have gaps between its marks, so its centre is a mean and needn't be a level. Weight in a distant band can pull a mark far out, and the centre too.", "The shares of the highest filled and the lowest empty state are means over any states that are degenerate with them. Those within 0.3 eV can differ, since a flatter band nearby can outweigh that state.", "The rest of the states lies in shells that aren't named, such as most elements' outer s, or in no orbital, as between the atoms. Most metals' empty p shells aren't projected on, so their neighbours' counts and shares take in part of that weight.", "The d shell of Sc is wide enough to take in part of the neighbours' states, so its weight in the filled states can be too high.", "The remaining notes are on the crystal's structure and ground state.", "The gap in r²SCAN is typically 20 to 30% too narrow, by our tests."], "structure": {"cell": {"a": 7.431, "c": 19.677}, "sites": [["Na", "3a", 0, 0, 0], ["Na", "9e", 0.5, 0, 0], ["Sc", "9d", 0.5, 0, 0.5], ["Al", "3b", 0, 0, 0.5], ["S", "6c", 0, 0, 0.2394], ["S", "18h", 0.1602, 0.8398, 0.5706]], "relaxed_in": "r²SCAN", "starting_structure": "a calculated one from the Alexandria database"}, "values": {"filled_shells": {"Sc 3d": {"electrons_per_atom": 1.6, "centre_eV": null, "lower_mark_eV": null, "upper_mark_eV": -1.2}, "Al 3p": {"electrons_per_atom": 1.7, "centre_eV": null, "lower_mark_eV": null, "upper_mark_eV": -2.2}, "S 3p": {"electrons_per_atom": 5.0, "centre_eV": -2.01, "lower_mark_eV": -3.6, "upper_mark_eV": -0.8}}, "shares_within_0.3_eV_of_the_valence_band_top_percent": {"S 3p": 96, "Sc 3d": 2, "the rest": 1}, "shares_within_0.3_eV_of_the_conduction_band_bottom_percent": {"Sc 3d": 67, "S 3p": 5, "the rest": 28}, "shares_of_the_highest_filled_state_percent": {"S 3p": 99, "the rest": 1}, "shares_of_the_lowest_empty_state_percent": {"Sc 3d": 63, "S 3p": 3, "the rest": 34}}, "ground_state": {"method": "r²SCAN", "program": "our DFT code", "energy_above_hull_meV_per_atom": 31, "magnetic_order": "none"}, "notes_on_the_results": {"notes": ["Part of Sc 3d lies far down, among the s bands, which pull its lower mark down to −9.1 eV, and can pull its centre too, which comes out at −2.61 eV, so neither is given as a value.", "Part of Al 3p lies far down, among the s bands, which pull its lower mark down to −12.0 eV, and can pull its centre too, which comes out at −6.69 eV, so neither is given as a value."]}, "run_times": {"this_property": ["Our DFT code, r²SCAN single point with density of states (16 atoms, 4×4×4 k-mesh, 9×9×9 k-mesh for the density of states): 16 s on 16 vCPUs (Intel Xeon)."]}}